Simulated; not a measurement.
{"formula": "ScMgB4", "space_group": "P6/mmm", "property": "electric field gradients and quadrupole couplings", "method": {"name": "r²SCAN", "program": "dft", "known_error": "In our tests on 74 crystals, 83 quadrupole couplings of various elements lay typically 10% from the measured ones, and within 25% four times in five, though small ones can be far off."}, "notes": ["The gradients are for atoms at rest. Vzz is the tensor's principal value of largest size. A coupling is the size of eQVzz/h, for the isotope's tabulated quadrupole moment Q (Stone, IAEA, INDC(NDS)-0833, 2021)."], "caution": "Some of these results are doubtful; see the notes after them.", "structure": {"cell": {"a": 3.113, "c": 7.024}, "sites": [["Sc", "1a", 0, 0, 0], ["Mg", "1b", 0, 0, 0.5], ["B", "4h", "1/3", "2/3", 0.2473]], "relaxed_in": "r²SCAN", "starting_structure": "a calculated one, made by putting other elements into a structure from the Materials Project or the Crystallography Open Database and relaxing it with the learned potential PET-OMat"}, "values": {"sites": {"Sc": {"Vzz_1e21_V_per_m2": 1.46, "asymmetry": 0.0, "isotope": "45Sc", "quadrupole_coupling_size_MHz": 7.77, "highest_NQR_line_MHz": 1.67}, "Mg": {"Vzz_1e21_V_per_m2": -0.19, "asymmetry": 0.0, "isotope": "25Mg", "quadrupole_coupling_size_MHz": 0.903, "highest_NQR_line_MHz": 0.271}, "B": {"Vzz_1e21_V_per_m2": 1.02, "asymmetry": 0.0, "Vzz_axis": "along c", "isotope": "11B", "quadrupole_coupling_size_MHz": 1.01, "highest_NQR_line_MHz": 0.503}}}, "ground_state": {"method": "r²SCAN", "program": "dft", "energy_above_hull_meV_per_atom": 6, "magnetic_order": "none"}, "notes_on_the_results": {"notes": ["By Löwdin's projections, B's p orbital along the axis of Vzz holds 0.95 electrons, and the two across it 0.92 each on average. These counts move charge from anions to cations, so they compare only between sites with like neighbours, and to about 0.03 electron. In our tests an imbalance of under 0.2 electron followed the gradient poorly.", "At Sc and Mg, a coarser mesh of k-points may change the gradient by up to a quarter, or by 0.04 × 10²¹ V/m² where it is small."]}, "run_times": {"this_property": ["r²SCAN single point with electric field gradients, 2 runs (6 atoms): 8 s (3,600 k-points) and 14 s (8,112 k-points) on 4 vCPUs (AMD EPYC).", "r²SCAN single point (6 atoms, 1,792 k-points): 9 s on 4 vCPUs (AMD EPYC).", "Together these used 2.1 vCPU-minutes."]}}